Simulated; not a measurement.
{"formula": "LaRhCuZn", "space_group": "R3m", "property": "relaxed structure and formation energy", "method": {"name": "r²SCAN", "program": "dft", "known_error": "On alloys and other crystals with few anions or none in our tests, it missed measured formation enthalpies by 0.05 eV per atom and volumes by 1.5% on average. Its competing phases and elements may have used any of our builds. Put on one zero, their energies agreed within 0.13 meV per atom in nine of ten, but about one magnetic run in fifty ended in another state."}, "notes": ["A learned potential took the relaxation's first steps, and DFT finished it. No distortion of lower symmetry was looked for, except any that an order of spins or orbitals brings, so the crystal may be unstable against one.", "The hull is built from a list of measured and predicted phases of these elements, in the same method. Most of those were relaxed by a learned potential and then loosely by DFT, which in a few left the potential's cell as it was.", "In our tests the cohesive energies of 22 transition metals missed by 0.4 eV per atom on average, and a compound carries its elements' errors in proportion.", "The states at the Fermi level are averaged over about 0.1 eV.", "The formation energy is relative to double hcp La, fcc Rh, fcc Cu and hcp Zn.", "Our list of phases has no other structure of this formula, so none was compared."], "structure": {"cell": {"a": 4.298, "c": 14.669}, "sites": [["La", "3a", 0, 0, 0], ["Rh", "3a", 0, 0, 0.2046], ["Cu", "3a", 0, 0, 0.8025], ["Zn", "3a", 0, 0, 0.5064]], "relaxed_in": "r²SCAN", "before_relaxation": {"source": "a calculated one from the Alexandria database", "space_group": "R3m", "cell": {"a": 4.344, "c": 14.663}, "sites": [["La", "3a", 0, 0, 0], ["Rh", "3a", 0, 0, 0.2066], ["Cu", "3a", 0, 0, 0.8003], ["Zn", "3a", 0, 0, 0.5055]]}}, "values": {"formation_energy_eV_per_atom": -0.471, "energy_above_hull_meV_per_atom": 66, "cohesive_energy_eV_per_atom": 4.16, "band_gap_eV": 0.0, "states_at_fermi_level_per_eV_per_atom": 0.46, "unenhanced_sommerfeld_coefficient_mJ_per_K2_per_mol_of_atoms": 1.07, "density_g_per_cm3": 7.87, "volume_Å3_per_atom": 19.55, "magnetic_order": "none", "dimensions_of_bonding": 3, "is_polar": true, "nearest_neighbours_Å": {"Rh–Zn": 2.52, "Cu–Zn": 2.54, "La–Cu": 2.9}, "neighbours": {"La": "4 Cu (1 at 2.90 and 3 at 3.18 Å), 4 Rh (1 at 3.00 and 3 at 3.12 Å) and 6 Zn (3 at 3.42 and 3 at 3.55 Å)", "Rh": "3 Zn at 2.52 Å, 3 Cu at 2.68 Å and 4 La (1 at 3.00 and 3 at 3.12 Å)", "Cu": "3 Zn at 2.54 Å, 3 Rh at 2.68 Å and 4 La (1 at 2.90 and 3 at 3.18 Å)", "Zn": "3 Rh at 2.52 Å, 3 Cu at 2.54 Å and 6 La (3 at 3.42 and 3 at 3.55 Å) [distorted icosahedron]"}, "lowest_mixture_of_other_formulas": [{"formula": "LaRhCu4", "space_group": "Cmmm", "share_of_atoms": 0.375, "formation_energy_eV_per_atom": -0.31, "structure_is_by_analogy": true}, {"formula": "LaRhZn", "space_group": "Pnma", "share_of_atoms": 0.375, "formation_energy_eV_per_atom": -0.704, "structure_is_from": "the Materials Project"}, {"formula": "LaRhZn2", "space_group": "Pnma", "share_of_atoms": 0.25, "formation_energy_eV_per_atom": -0.626, "structure_is_from": "our own calculations"}], "energy_above_that_mixture_meV_per_atom": 66}, "notes_on_the_results": {"notes": ["No lower state came from starting with parallel or opposed spins."]}, "run_times": {"relaxation_and_ground_state": ["The learned potential PET-MAD, first guess at the structure, which DFT may not use (4 atoms): 10 s on 4 vCPUs (AMD EPYC).", "r²SCAN single point, 8 runs: from 6 s (4 atoms, 8×8×8 k-mesh, light settings) to 38 s (8 atoms, 224 k-points, spin-polarised, light settings) on 4 vCPUs (AMD EPYC), summing to 1.8 min.", "r²SCAN single point (8 atoms, 256 k-points, spin-polarised, light settings): 11 s on 16 vCPUs (AMD EPYC).", "r²SCAN relaxation (4 atoms, 675 k-points, 5 steps): 16 s on 4 vCPUs (AMD EPYC).", "r²SCAN relaxation (4 atoms, 3,125 k-points, 4 steps): 19 s on 16 vCPUs (AMD EPYC).", "r²SCAN single point with band energies (4 atoms, 675 k-points, bands at 292 k-points): 22 s on 4 vCPUs (AMD EPYC).", "Together these used 19 vCPU-minutes."]}}